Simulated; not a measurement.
{"formula": "BaZr4(PO4)6", "space_group": "R-3", "property": "lattice thermal conductivity", "of": {"temperature_K": 600}, "method": {"name": "the phonons' Boltzmann equation with three-phonon, four-phonon and isotope scattering, and wave-like tunnelling between branches, on forces from r²SCAN", "program": "The DFT code, phono3py 4.13 and FourPhonon 1.3, with our own scripts for the force constants", "known_error": "In our tests near 300 K, some in PBEsol, crystals that were too anharmonic for this method or had imaginary modes came out at 0.3 to 4 times the measured value."}, "notes": ["Wavevectors q are in the reciprocal axes of the conventional cell.", "The remaining notes are on the crystal's structure and ground state.", "The gap in r²SCAN is typically 20 to 30% too narrow, by our tests."], "caution": "Some of these results are doubtful; see the notes after them.", "structure": {"cell": {"a": 8.673, "c": 24.121}, "sites": [["Ba", "3a", 0, 0, 0], ["Zr", "6c", 0, 0, 0.1509], ["Zr", "6c", 0, 0, 0.3522], ["P", "18f", 0.0049, 0.2885, 0.7483], ["O", "18f", -0.0201, 0.1818, 0.8013], ["O", "18f", -0.0047, 0.8129, 0.9073], ["O", "18f", 0.0733, 0.223, 0.7002], ["O", "18f", 0.0573, 0.2194, 0.3989]], "relaxed_in": "r²SCAN", "starting_structure": "a measured one from the Crystallography Open Database"}, "values": {"conductivity_W_per_m_K": null}, "ground_state": {"method": "r²SCAN", "program": "dft", "energy_above_hull_meV_per_atom": 0, "magnetic_order": "none"}, "notes_on_the_results": {"notes": ["The conductivity isn't settled, since the calculation gives its phonons a mean width of 11.9% of their frequencies, which is too wide for the method, whose limit is 8%. That width may be the method's error, since the crystal has stiff bonds, with phonons up to 1234 cm⁻¹, and where such bonds swing, as in a molecular ion, this method can overstate four-phonon scattering. Without four-phonon scattering, whose calculated rates are unsure once they are so high, the mean width would be 5.1%. The fitted force constants give no imaginary phonon.", "The solution itself came to 0.96 W/(m K), as a mean over directions. That and the figures below may be far off, and count as no values. In our tests, crystals that were too anharmonic mostly came out at 0.4 to 0.9 times their measured conductivities, but CuI at 4 times. The force constants were fitted to the forces in 48 randomly displaced supercells, with Born charges found by perturbation theory with r²SCAN.", "By direction, the solution came to 0.97 W/(m K) in the plane of a and b, and 0.94 along c.", "The heat capacity is 2.39 MJ/(m³ K). In displacements as large as classical thermal motion's, the cubic forces are 19% of the harmonic ones. The strongest bonds set that figure, which says little of a loosely held atom. Over all the modes, most of which carry little heat, the phonons' widths are on average 11.9% of their frequencies, and would be 5.1% without four-phonon scattering. Four-phonon collisions make 43% of the scattering of those that carry the heat.", "Half of the heat is carried by phonons below 117 cm⁻¹, and nine tenths below 380, in a spectrum that reaches 1234 and whose widest gap runs from 650 to 986. Half is carried by free paths of over 0.53 nm, in modes that hold 5.1% of the heat capacity. Half is carried by phonons that are faster than 1.7 km/s, and half by those that live longer than 0.33 ps. These medians follow whichever modes still carry the heat, so more scattering can raise them.", "By frequency, in steps of 100 cm⁻¹ from zero, the shares of the heat are 44, 23, 15, 11, 2 and 2%, with 4% above 600. By branch, counted from the lowest at each wavevector, the first 6 carry 6, 13, 7, 6, 6 and 1%, and the other 99 together 60%.", "These are the 8 modes with the largest shares of the heat on this mesh of 225 wavevectors, each with its number of equivalent wavevectors, its frequency, speed and lifetime, and their joint share: branch 2 at q = (1/5, 0, 0), ×6, 36 cm⁻¹, 3.6 km/s, 2.0 ps, 5.7%; branch 2 at q = (0, 1/5, 1/3), ×6, 30 cm⁻¹, 2.6 km/s, 2.3 ps, 2.8%; branch 5 at q = (0, 1/5, 1/3), ×6, 66 cm⁻¹, 4.7 km/s, 0.56 ps, 2.2%; branch 1 at q = (1/5, 0, 0), ×6, 28 cm⁻¹, 2.1 km/s, 2.4 ps, 2.2%; branch 2 at q = (0, 0, 1/3), ×2, 19 cm⁻¹, 3.6 km/s, 3.8 ps, 1.7%; branch 1 at q = (0, 0, 1/3), ×2, 19 cm⁻¹, 3.6 km/s, 3.8 ps, 1.7%; branch 3 at q = (1/5, 0, 1), ×6, 55 cm⁻¹, 3.5 km/s, 0.80 ps, 1.1%; branch 1 at q = (0, 1/5, 1/3), ×6, 29 cm⁻¹, 1.7 km/s, 1.8 ps, 0.9%. The modes nearest Γ also stand for the longer waves that the mesh misses, so their shares, and those of the lowest frequencies, depend on the mesh. The four-phonon rates are sampled at random, so the lifetime and share of a mode that is scattered mostly that way can be far off.", "It would be 30% higher without four-phonon scattering, the same with one isotope of each element, and the same by relaxation times. Tunnelling between modes gives 79% of it, or 0.75 W/(m K), which is left out of the shares of the heat above. In grains of 100 nm, whose walls scatter every phonon, it is 0.95 W/(m K), or 99% as much. Of the heat in those grains, tunnelling aside, half is carried below 119 cm⁻¹ and nine tenths below 381, and the lowest three branches carry 26%. With the bulk crystal's tunnelling, the conductivity within such a grain is 0.96 W/(m K) along a, 0.96 along b and 0.94 along c. Tunnelling isn't calculated again for the mean values without four-phonon scattering, with one isotope of each element and in grains, but is held at 0.75 W/(m K).", "By the fitted force constants, the lowest optical mode at Γ is 40 cm⁻¹, moving the atoms mostly perpendicular to c, with 76% of its kinetic energy on Ba and 16% on O; and the lowest mode of the waves that double the cell, at q = (0, 0, 3/2), is 17 cm⁻¹, moving the atoms mostly perpendicular to c, with 81% of its kinetic energy on Ba and 14% on O. Under 40 cm⁻¹ the fit can be off by tens of cm⁻¹, and can hide a weak instability.", "At 600 K its phonons are strongly damped. Heat then also shifts their frequencies, which is left out, and can change the value by a third or more. The widths and the four-phonon share may be too high, and the conductivity too low, since the crystal has stiff bonds, with phonons up to 1234 cm⁻¹, and where such bonds swing, as in a molecular ion, this method can overstate four-phonon scattering.", "A separate calculation of its harmonic spectrum, by frozen waves, found no imaginary mode at its own wavevectors."]}, "run_times": {"this_property": ["Drawing of randomly displaced supercells: 3 s on 4 vCPUs (Intel Xeon).", "r²SCAN single point, 52 runs: from 9 s (105 atoms, 2 k-points) to 47 s (175 atoms, 4 k-points) on 16 vCPUs (AMD EPYC), summing to 19 min.", "r²SCAN DFPT permittivity and Born charges with their ground state (35 atoms, 25 k-points, further k-points of its own for the field's response): 22 s on 16 vCPUs (AMD EPYC).", "phono3py and FourPhonon, phonon Boltzmann transport with three-phonon scattering and randomly sampled four-phonon processes, after a fit of force constants to given forces (35 atoms, 225 three-phonon q-points): 9.0 min on 16 vCPUs (Intel Xeon).", "Together these used 7.6 vCPU-hours."]}}